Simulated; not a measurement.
{"formula": "Ti5VC3", "space_group": "C2/m", "property": "Bader charges", "method": {"name": "r²SCAN, with Bader's analysis of the density", "program": "our DFT code", "known_error": "In our tests on over 100 crystals, our DFT code's and VASP's mean charges of an element differed by 0.01 e in the median, and by about 0.3 e at most, in perchlorates, where our DFT code's match a calculation with all the electrons."}, "notes": ["Sites are numbered by element in the order of the structure's list, and are given only where an element's atoms differ by 0.05 e or more.", "A Bader charge is not an oxidation state: in a salt it's usually smaller, and in an alloy it also counts how the atoms share the space.", "Our own script averages the atoms' charges, and gives any maximum of the density on a bond between two like atoms of a non-metal or metalloid to those atoms.", "Electrons between the atoms, as in an electride, count as an atom's unless the density has a maximum there."], "values": {"mean_charges_e": {"Ti": 1.27, "V": 0.7, "C": -2.35}, "charges_of_unlike_sites_e": {"Ti1": 1.26, "Ti2": 1.21, "Ti3": 1.3, "Ti4": 1.29, "C1": -2.3, "C2": -2.3, "C3": -2.37, "C4": -2.36}, "mean_basin_volumes_Å3": {"Ti": 11.5, "V": 13.9, "C": 14.5}}, "structure": {"cell": {"a": 9.318, "b": 7.111, "c": 7.593, "beta": 114.23}, "sites": [["Ti", "4g", 0, 0.2978, 0], ["Ti", "4i", 0.232, 0, 0.0309], ["Ti", "4i", 0.4369, 0, 0.6369], ["Ti", "8j", 0.1684, 0.2022, 0.6648], ["V", "4i", 0.0955, 0, 0.2973], ["C", "2a", 0, 0, 0], ["C", "2c", 0, 0, 0.5], ["C", "4i", 0.3264, 0, 0.334], ["C", "4i", 0.3336, 0, 0.8327]], "relaxed_in": "r²SCAN", "starting_structure": "a calculated one from the Alexandria database"}, "ground_state": {"method": "r²SCAN", "program": "our DFT code", "energy_above_hull_meV_per_atom": 58, "magnetic_order": "none"}, "run_times": {"this_property": ["Our DFT code, r²SCAN single point with Bader charges (18 atoms, 378 k-points): 32 s on 16 vCPUs (AMD EPYC)."]}}